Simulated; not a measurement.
{"formula": "Sc2Zn6Sn3", "space_group": "P-62m", "property": "Bader charges", "method": {"name": "r²SCAN, with Bader's analysis of the density", "program": "our DFT code", "known_error": "In our tests on over 100 crystals, our DFT code's and VASP's mean charges of an element differed by 0.01 e in the median, and by about 0.3 e at most, in perchlorates, where our DFT code's match a calculation with all the electrons."}, "notes": ["Sites are numbered by element in the order of the structure's list, and are given only where an element's atoms differ by 0.05 e or more.", "A Bader charge is not an oxidation state: in a salt it's usually smaller, and in an alloy it also counts how the atoms share the space.", "Our own script averages the atoms' charges, and gives any maximum of the density on a bond between two like atoms of a non-metal or metalloid to those atoms.", "Electrons between the atoms, as in an electride, count as an atom's unless the density has a maximum there.", "The values leave out spin–orbit coupling.", "The remaining notes are on the crystal's structure and ground state.", "r²SCAN puts grey tin, the reference for Sn, about 0.1 eV per atom too far below white tin, the metal (against the real difference in Mehl et al., arXiv:2010.07168). So a metal's formation energy can be about 0.1 eV too high for each Sn atom, as our fit to measured intermetallics also finds, with a wide scatter. That changes its energy above the hull only where elemental Sn is a competing phase."], "structure": {"cell": {"a": 7.796, "c": 4.049}, "sites": [["Sc", "2c", "1/3", "2/3", 0], ["Zn", "3f", 0.1862, 0, 0], ["Zn", "3g", 0.7442, 0, 0.5], ["Sn", "3g", 0.4076, 0, 0.5]], "relaxed_in": "r²SCAN", "starting_structure": "a guess, made by putting other elements into a known structure and scaling its cell"}, "values": {"mean_charges_e": {"Sc": 1.48, "Zn": -0.03, "Sn": -0.92}, "charges_of_unlike_sites_e": {"Zn1": -0.16, "Zn2": 0.09}, "mean_basin_volumes_Å3": {"Sc": 13.8, "Zn": 16.3, "Sn": 29.1}}, "ground_state": {"method": "r²SCAN", "program": "our DFT code", "energy_above_hull_meV_per_atom": 145, "magnetic_order": "none"}, "run_times": {"this_property": ["Our DFT code, r²SCAN single point with Bader charges (11 atoms, 588 k-points): 43 s on 4 vCPUs (AMD EPYC)."]}}